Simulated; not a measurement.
{"formula": "W2Mo5", "space_group": "R-3m", "property": "relaxed structure and formation energy", "method": {"name": "r²SCAN", "program": "dft", "known_error": "On alloys and other crystals with few anions or none in our tests, it missed measured formation enthalpies by 0.05 eV per atom and volumes by 1.5% on average. Its competing phases and elements may have used one too. Put on one zero, their energies agreed within 0.13 meV per atom in nine of ten, but about one magnetic run in fifty ended in another state."}, "notes": ["A learned potential took the relaxation's first steps, and DFT finished it. No distortion of lower symmetry was looked for, except any that an order of spins or orbitals brings, so the crystal may be unstable against one.", "The values with spin–orbit coupling rest on a further run, with no atom moved. All the others leave it out.", "The hull is built from a list of measured and predicted phases of these elements, in the same method. Most of those were relaxed by a learned potential and then loosely by DFT, which in a few left the potential's cell as it was.", "In our tests the cohesive energies of 22 transition metals missed by 0.4 eV per atom on average, and a compound carries its elements' errors in proportion.", "The states at the Fermi level are averaged over about 0.1 eV.", "A label such as Mo1 counts that element's sites, in the structure's order.", "The formation energy is relative to bcc W and bcc Mo."], "structure": {"cell": {"a": 4.465, "c": 19.123}, "sites": [["W", "6c", 0, 0, 0.4286], ["Mo", "3a", 0, 0, 0], ["Mo", "6c", 0, 0, 0.1429], ["Mo", "6c", 0, 0, 0.2858]], "relaxed_in": "r²SCAN", "before_relaxation": {"source": "a calculated one from the Alexandria database", "space_group": "R-3m", "cell": {"a": 4.483, "c": 19.209}, "sites": [["W", "6c", 0, 0, 0.4286], ["Mo", "3a", 0, 0, 0], ["Mo", "6c", 0, 0, 0.1428], ["Mo", "6c", 0, 0, 0.2858]]}}, "values": {"formation_energy_eV_per_atom": -0.002, "energy_above_hull_meV_per_atom": 3, "cohesive_energy_eV_per_atom": 6.3, "band_gap_eV": 0.0, "states_at_fermi_level_per_eV_per_atom": 0.5, "unenhanced_sommerfeld_coefficient_mJ_per_K2_per_mol_of_atoms": 1.18, "density_g_per_cm3": 12.79, "volume_Å3_per_atom": 15.72, "magnetic_order": "none", "formation_energy_with_spin_orbit_eV_per_atom": 0.005, "band_gap_with_spin_orbit_eV": 0.0, "states_at_fermi_level_with_spin_orbit_per_eV_per_atom": 0.49, "dimensions_of_bonding": 3, "is_polar": false, "nearest_neighbours_Å": {"Mo–Mo": 2.73, "W–Mo": 2.73, "W–W": 2.73}, "neighbours": {"W": "1 W at 2.73 Å and 13 Mo (7 at 2.73 and 6 at 3.16 Å)", "Mo1": "8 Mo at 2.73 Å and 6 W at 3.16 Å", "Mo2": "8 Mo (5 at 2.73 and 3 at 3.16 Å) and 6 W (3 at 2.73 and 3 at 3.16 Å)", "Mo3": "4 W at 2.73 Å and 10 Mo (4 at 2.73, 3 at 3.15 and 3 at 3.16 Å)"}, "lowest_mixture_of_other_formulas": [{"formula": "WMo", "space_group": "Pm-3m", "share_of_atoms": 0.571, "formation_energy_eV_per_atom": -0.008, "structure_is_from": "OQMD"}, {"formula": "Mo", "share_of_atoms": 0.429}], "energy_above_that_mixture_meV_per_atom": 3}, "notes_on_the_results": {"notes": ["Another structure of this formula, one built by analogy with a form of V₂Mo₅, in space group C2/m, is level with the crystal, and has nearly the same volume.", "The relaxed crystal is itself among the listed phases, one from Alexandria.", "No lower state came from starting with parallel or opposed spins."]}, "run_times": {"relaxation_and_ground_state": ["The learned potential PET-MAD, first guess at the structure, which DFT may not use (7 atoms): 6 s on 4 vCPUs (AMD EPYC).", "r²SCAN single point, 14 runs (7 atoms): from 5 s (108 k-points, spin-polarised) to 15 s (320 k-points, spin-polarised, light settings) on 4 vCPUs, summing to 1.8 min.", "r²SCAN relaxation (7 atoms, 392 k-points, 5 steps): 13 s on 4 vCPUs (AMD EPYC).", "r²SCAN relaxation (7 atoms, 864 k-points, 5 steps): 10 s on 16 vCPUs (AMD EPYC).", "r²SCAN single point with band energies (7 atoms, 392 k-points, bands at 213 k-points): 15 s on 4 vCPUs (AMD EPYC).", "r²SCAN single point with density of states (7 atoms, 196 k-points, 1,568-point k-mesh for the density of states): 6 s on 4 vCPUs (AMD EPYC).", "r²SCAN+SOC single point with density of states (7 atoms, 196 k-points, 1,568-point k-mesh for the density of states): 14 s on 16 vCPUs (AMD EPYC).", "Together these used 16 vCPU-minutes."]}}